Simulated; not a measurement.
{"formula": "TiPd3", "space_group": "P6_3/mmc", "property": "dilute substitutional solute", "of": {"solute": "Si"}, "method": {"name": "r²SCAN supercell, relaxed in a fixed cell and corrected for its strain", "program": "dft", "known_error": "In pure non-magnetic metals, plain r²SCAN missed 22 measured heats of solution by 0.13 eV on average and up to 0.5, 32 changes of volume by 0.6 Å³ and up to 3.8, with transition metals' the worst, and 18 bindings with a vacancy by 0.07 eV and up to 0.2, and all three heats at saturation were 0.3 to 0.7 eV too high; no compound was checked."}, "notes": ["One atom of Si took the place of one of Ti or Pd in a supercell of 48 atoms that repeats every 9.5 Å, and the atoms were relaxed in the fixed cell. Each of four unlike sites was calculated.", "An element's sites are numbered in the order in which the structure lists them."], "structure": {"cell": {"a": 5.506, "c": 8.993}, "sites": [["Ti", "2a", 0, 0, 0], ["Ti", "2c", "1/3", "2/3", 0.25], ["Pd", "6g", 0.5, 0, 0], ["Pd", "6h", 0.8336, 0.6672, 0.25]], "relaxed_in": "r²SCAN", "starting_structure": "a calculated one from the Materials Project"}, "values": {"replaces": "Ti", "site": ["Ti", "2c", "1/3", "2/3", 0.25], "heat_of_solution_from_its_element_eV": -1.05, "chemical_potential_of_the_replaced_atom_for_that_heat_from_its_element_eV": -2.16, "heat_of_solution_at_saturation_eV": 0.91, "change_of_volume_Å3_per_solute_atom": -2.4}, "ground_state": {"method": "r²SCAN", "program": "dft", "energy_above_hull_meV_per_atom": 0, "magnetic_order": "none"}, "notes_on_the_results": {"notes": ["Its heat of solution on Ti2 is −1.05 eV, counted from Si (space group Fd-3m), so dissolving it gives off heat. That is for the growth of the host that favours the solute most, with a chemical potential, counted from the element at 0 K, of −2.16 eV for Ti, in equilibrium with solid TiPd₅ (structure by analogy). The heat would be −0.81 eV on Ti1, 0.00 eV on Pd2 and 0.19 eV on Pd1, in the growth that favours each. So those differences needn't be site preferences. The Si prefers the site of Ti2 to that of Pd2 by 1.58 eV where the host is grown poorest in Ti, and the site of Pd2 to that of Ti2 by 0.58 eV where it is poorest in Pd. At saturation the heat on Ti2 is 0.91 eV, with chemical potentials, counted from the elements at 0 K, of −1.96 eV for Si and −2.16 eV for Ti, in equilibrium with solid Pd₃Si from the Materials Project. The higher the heat at saturation, the less dissolves.", "With the Si on Ti2, relaxing moves the nearest atoms: 12 Pd by 0.01 Å inwards. The Si stays on the site, and as nearest neighbours has 12 Pd at 2.75 Å. By the cell's stress and the host's bulk modulus, each atom of Si would shrink the crystal by 2.4 Å³, or 16% of a mean atom's volume. This state has no moments, and no run started with one on the solute.", "On Ti1 the Si would change the volume by −2.4 Å³, and has 12 Pd at 2.72 to 2.76 Å. On Pd2 it would change the volume by −0.3 Å³, and has 8 Pd at 2.61 to 2.71 Å and 4 Ti at 2.88 to 2.95 Å. On Pd1 it would change the volume by −0.3 Å³, and has 8 Pd at 2.66 Å and 4 Ti at 2.86 Å.", "No site between the atoms was calculated. Each cell was relaxed again after the Si had been pushed 0.3 Å off its place, so that no symmetry could hold it. That gained no more than 0.02 eV. A lower form may still have been missed. Zero-point motion and the entropy of vibrations are left out."]}, "run_times": {"this_property": ["Choice of a supercell: 2 s on 16 vCPUs (AMD EPYC).", "r²SCAN single point (16 atoms, 648 k-points): 96 s on 4 vCPUs (Intel Xeon Platinum 8175M).", "r²SCAN single point, 10 runs: from 15 s (16 atoms, 648 k-points) to 5.8 min (48 atoms, 6×6×6 k-mesh) on 16 vCPUs (AMD EPYC), summing to 16 min.", "r²SCAN relaxation in a fixed cell, 12 runs (48 atoms, 25 k-points): from 16 s (4 steps) to 74 s (6 steps) on 16 vCPUs (AMD EPYC), summing to 9.6 min.", "Together these used 7.0 vCPU-hours.", "Its runs, timed or not, include those on the perfect crystal, but not any shared ones behind its elements' energies and its competing phases."]}}